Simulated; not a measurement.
{"formula": "Ba3P", "space_group": "R-3m", "property": "magnetic ground state among collinear orders", "method": {"name": "r²SCAN+rVV10", "program": "dft", "known_error": "On metals with no moment on V to Ni or in an f shell in our tests, it told rightly whether a magnet has a net moment or is an antiferromagnet in 4 of 7, gave moments to 7 of 18 that have no magnetic order, and made weak magnets' moments several times too large. Its competing phases and elements may have used any of our builds. Put on one zero, their energies agreed within 0.13 meV per atom in nine of ten, but about one magnetic run in fifty ended in another state."}, "notes": ["The moments are spins alone, and a site's is that within a sphere whose radius is about 0.4 of its atom's shortest bond.", "A label such as Ba1 counts that element's sites, in the structure's order."], "caution": "Some of these results are doubtful; see the notes after them.", "values": {"magnetic_order": "antiferromagnetic", "kind_of_order_is_decided_in_this_method": false, "net_moment_μB_per_formula_unit": 0.0, "site_moments_μB": {"Ba1": [0.1, -0.1], "Ba2": [0.04, -0.04], "P": [0.05, -0.05, 0.0]}}, "structure": {"cell": {"a": 4.616, "c": 35.046}, "sites": [["Ba", "3a", 0, 0, 0], ["Ba", "6c", 0, 0, 0.2154], ["P", "3b", 0, 0, 0.5]], "relaxed_in": "r²SCAN+rVV10", "starting_structure": "a calculated one from the Alexandria database"}, "ground_state": {"method": "r²SCAN+rVV10", "program": "dft", "energy_above_hull_meV_per_atom": 41}, "notes_on_the_results": {"notes": ["By their coarse meshes of k-points, the list's energies can be several meV off.", "The magnetic order is undecided, since the lowest states are too close to rank with confidence. One of them has a net moment of 1.0 μB per formula unit, and the values are for another. Spins are parallel out to 9.23 Å, and opposed in half of the Ba1–Ba1 pairs at 11.98 Å and in none at 12.21 Å. The spins form (001) layers 11.7 Å apart, two up and two down. DFT often gives a metal weak moments that the real one lacks, so this one's may not be real.", "This is the lowest state found from seven collinear starts. The list's distances and energies, per magnetic atom, are from rougher runs with fewer k-points, on the structure to which parallel spins first relaxed. With the two compared states relaxed and with the full k-points, this state lies 2.5 meV per magnetic atom below parallel spins. Most of the moment lies outside the spheres of the atoms that count as magnetic, so these energies aren't couplings between those atoms' spins. The list leaves out further states, from +66 up. The atoms that count as magnetic here are 1/3 of the Ba.", "Parallel spins gain 6.2 meV per magnetic atom by a distortion that changes the crystal's symmetry, to which an opposed order led, and the comparison allows for that.", "In its magnetic order, a distortion shifts atoms by up to 0.04 Å, which is averaged out in the structure that is given.", "The ground state's bands, in r²SCAN+rVV10, touch or overlap only slightly, and that functional can close a real gap."]}}